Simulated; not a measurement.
{"formula": "CaIrO3", "space_group": "Cmcm", "property": "the elastic constants, and the bulk, shear and Young's moduli", "method": {"name": "small strains, starting from the crystal as relaxed in vdW-DF2", "program": "VASP 6.6.1", "run_in": "vdW-DF2", "as_run": ["VASP strained the relaxed crystal, in vdW-DF2."], "in_general": "The cell is strained slightly along each independent direction, its atoms are relaxed, and the elastic constants are read from the stresses, in the ground state's own method and magnetic order. The moduli are Hill's means for a dense polycrystal at 0 K. They say how a perfect crystal gives at first, and nothing of when it yields or breaks. Our DFT code, VASP or ABINIT gives the forces and stresses, and our own scripts fit the constants to them. Outside our DFT code they also relax the atoms, and they correct VASP's stress for its cutoff.", "caveats": ["The ground state's runs didn't search the filling of the open d or f shell, so a state of lower energy, perhaps with a gap, may have been missed."]}, "notes": ["VASP strained the relaxed crystal, in vdW-DF2."], "values": {"bulk_modulus_in_GPa": 146, "shear_modulus_in_GPa": 67, "Young's_modulus_in_GPa": 174}, "structure": {"cell": {"a": 3.258, "b": 10.075, "c": 7.465}, "sites": [["Ca", "4c", 0, 0.2503, 0.25], ["Ir", "4a", 0, 0, 0], ["O", "4c", 0, 0.9194, 0.25], ["O", "8f", 0, 0.3732, 0.5513]], "relaxed_in": "vdW-DF2", "starting_structure": "a measured one from the Crystallography Open Database"}, "notes_on_the_results": {"notes": ["Elastic constants in GPa (atoms relaxed under strains of about 2%, x along a and y in the plane of a and b): C₁₁ = 332, C₁₂ = 82.1, C₁₃ = 60.1, C₂₂ = 210, C₂₃ = 103, C₃₃ = 297, C₄₄ = 56.4, C₅₅ = 43.4, C₆₆ = 59.6.", "A polycrystal, by Hill's mean: bulk modulus 146 GPa, shear modulus 66.9 GPa, Young's modulus 174 GPa, Poisson's ratio 0.30."]}, "run_times": {"this_calculation": ["The learned potential PET-OMat, finite-difference Hessian to precondition DFT's relaxation, 7 runs (20 atoms): 10 to 16 s each on 4 vCPUs (AMD EPYC), summing to 92 s.", "VASP, vdW-DF2 relaxation in a fixed cell for the elastic constants, 7 runs (20 atoms, 1,296 k-points, spin-polarised): from 42 min (2 steps) to 3.3 h (4 steps) on 32 vCPUs, summing to 18 h.", "Together these used 576 vCPU-hours."]}}